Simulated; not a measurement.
{"formula": "SrEuNiO2Br2", "space_group": "I4mm", "property": "altermagnetism and spin splitting", "method": {"name": "r²SCAN+U (U = 2.4 eV on Ni)", "program": "dft", "known_error": "Its classing of a given order agreed with a second analysis for all 137 antiferromagnets in our tests, so it is as sure as the calculated order and structure."}, "notes": ["These values belong to the calculated collinear order, which may well not be the real one, and another order would have others.", "The remaining notes are on the crystal's structure and ground state.", "r²SCAN can make the volume of a compound of divalent Eu 5% too small.", "Going by its formulas, the lowest mixture of competing phases holds more trivalent Eu than the crystal does. r²SCAN binds that ion too weakly, and so puts the crystal too low against that mixture, by up to about 40 meV per atom.", "r²SCAN puts europium's filled 4f states too high, so the real gap may be much wider than r²SCAN's.", "r²SCAN+U can choose the wrong magnetic order, or give one to a crystal that really has none."], "caution": "The crystal's structure or ground state is in some doubt; see the notes after the results.", "values": {"is_altermagnet": false, "largest_spin_moment_within_a_sphere_μB": 6.68}, "structure": {"cell": {"a": 4.059, "c": 16.7}, "sites": [["Sr", "2a", 0, 0, 0], ["Eu", "2a", 0, 0, 0.1907], ["Ni", "2a", 0, 0, 0.597], ["O", "4b", 0, 0.5, 0.098], ["Br", "2a", 0, 0, 0.4222], ["Br", "2a", 0, 0, 0.7702]], "relaxed_in": "r²SCAN+U (U = 2.4 eV on Ni)", "starting_structure": "a calculated one from the Open Quantum Materials Database"}, "ground_state": {"method": "r²SCAN+U", "program": "dft", "energy_above_hull_meV_per_atom": 133, "magnetic_order": "antiferromagnetic"}, "notes_on_the_results": {"notes": ["In the calculated order, Ni spins are opposed in all of the Ni–Ni pairs at 4.06 Å and in none at 5.74 Å. In the calculated order, Eu spins are opposed in all of the Eu–Eu pairs at 4.06 Å and in none at 5.74 Å. The real crystal's pattern can be another.", "It isn't an altermagnet, since a translation takes one spin's atoms to the other's, which makes the two spins' bands the same at every k-point. None of the orders that were searched is one.", "The remaining notes are on the crystal's structure and ground state.", "The lowest calculated mixture of competing phases rests on the fitted energy of Ni, with which that metal's compounds are usually off by 0.1 eV for each of its atoms, and seldom by over 0.3. Alloys and other metal-rich compounds of Ni are left out in r²SCAN+U, and one of them might lower the mixture."]}}